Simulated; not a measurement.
{"formula": "La3Ag5", "space_group": "Fdd2", "property": "orbital make-up of the electronic states", "method": {"name": "r²SCAN, with Löwdin's projections of the states", "program": "our DFT code", "known_error": "In our tests on 61 crystals, our DFT code and VASP agreed within 0.05 eV on a centre and 1 point on a share nine times in ten, but another choice of orbitals often changes a share by 10 to 60% of itself, and typically moves a centre by 0.1 eV, or by 0.3 for an early metal's d and 0.7 for a metal's p."}, "notes": ["Our DFT code projects the states on free atoms' orbitals, made orthogonal by Löwdin's method, and our own script averages over energy, so counts and shares are approximate.", "A shell's centre is the mean energy of the middle 80% of its filled states, over all its element's atoms, and its marks are the means around their 10% and 90% points. Its count includes its share of the bonds, so a formally empty shell has one too.", "Energies are from the Fermi level, and states are counted down to −12 eV, or −17 for La 5d. A shell may have gaps between its marks, so its centre is a mean and needn't be a level. Weight in a distant band can pull a mark far out, and the centre too.", "Densities of states are of both spins, and are converged to about 5%, except beside narrow peaks and in dips. Those at the Fermi level are averaged over about 0.1 eV, so beside a steep edge they take in its tail.", "The rest of the states lies in shells that aren't named, such as most elements' outer s, or in no orbital, as between the atoms. Most metals' empty p shells aren't projected on, so their neighbours' counts and shares take in part of that weight.", "The d shell of La is wide enough to take in part of the neighbours' states, so its weight in the filled states and at the Fermi level can be too high.", "The f shell of La is empty in the free atom, so its count is mixed in from other states, and its weight in the filled states and at the Fermi level depends much on the projection."], "structure": {"cell": {"a": 6.235, "b": 18.127, "c": 14.581}, "sites": [["La", "8a", 0, 0, 0], ["La", "16b", 0.0593, 0.1684, 0.5092], ["Ag", "8a", 0, 0, 0.4465], ["Ag", "16b", 0.0484, 0.1647, 0.0862], ["Ag", "16b", 0.0979, 0.1919, 0.8971]], "relaxed_in": "r²SCAN", "starting_structure": "a calculated one from the Alexandria database"}, "values": {"filled_shells": {"La 5d": {"electrons_per_atom": 2.3, "centre_eV": -1.92, "lower_mark_eV": -5.4, "upper_mark_eV": -0.2}, "La 4f": {"electrons_per_atom": 0.1, "centre_eV": -1.95, "lower_mark_eV": -5.5, "upper_mark_eV": -0.1}, "Ag 4d": {"electrons_per_atom": 9.7, "centre_eV": -5.22, "lower_mark_eV": -5.9, "upper_mark_eV": -4.4}}, "states_at_the_fermi_level_per_eV_per_atom": 0.74, "mean_states_per_eV_per_atom_in_ranges_from_the_fermi_level": {"−1.5 to 0 eV": 0.5, "−0.3 to 0 eV": 0.73, "0 to 0.3 eV": 0.76, "0 to 1.5 eV": 1.15}, "shares_at_the_fermi_level_percent": {"La 5d": 66, "La 4f": 6, "Ag 4d": 4, "the rest": 24}, "states_at_the_fermi_level_per_eV_per_atom_of_its_element": {"La 5d": 1.29, "La 4f": 0.12, "Ag 4d": 0.048}}, "ground_state": {"method": "r²SCAN", "program": "our DFT code", "energy_above_hull_meV_per_atom": 56, "magnetic_order": "none"}, "notes_on_the_results": {"notes": ["Within 1.5 eV of the Fermi level the density of states, per eV and atom and averaged over about 0.1 eV, is highest (2.26) at the upper end of that range. Within 1.5 eV of the Fermi level it is lowest (0.20) at −1.25 eV."]}, "run_times": {"this_property": ["Our DFT code, r²SCAN single point with density of states (16 atoms, 7×7×7 k-mesh, 12×12×12 k-mesh for the density of states): 10 min on 16 vCPUs (Intel Xeon)."]}}